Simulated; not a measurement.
{"formula": "Bi2ZnTiO6", "space_group": "Amm2", "property": "refractive index and optical absorption", "method": {"name": "r²SCAN by independent particles, moved to HSE06's gap, without excitons, local fields, phonons or spin–orbit coupling", "program": "dft", "known_error": "In our tests on 54 crystals with direct gaps over 1.2 eV, it missed the refractive index measured below the gap by 3% on average, while Abbe numbers were about a quarter too high, and absorption near the edge was often only half the measured."}, "notes": ["If p, d or f levels of Bi form a band edge, spin–orbit coupling mixes them, which can brighten a weak or forbidden transition, though not one that parity forbids, and can shrink the spread between polarisations.", "The onsets share the error of HSE06's gap. In our tests on 25 oxides of early transition metals to which it gave 2 to 4 eV, HSE06 missed the measured gap, mostly an edge of absorption, by 0.4 eV on average, and was usually too wide.", "Coordinates of k are in the reciprocal axes of the conventional cell.", "The remaining notes are on the crystal's structure and ground state.", "With spin–orbit coupling a gap in r²SCAN is usually too narrow, so it needn't be nearer the real one than the gap without."], "caution": "Some of these results are doubtful; see the notes after them.", "values": {"refractive_index_at_long_wavelengths": 2.22, "electronic_permittivity": 4.93, "refractive_index_at_589_nm": 2.29, "refractive_index_at_589_nm_by_polarisation": {"along a": 2.37, "along b": 2.33, "along c": 2.17}, "birefringence_at_long_wavelengths": 0.182, "birefringence_at_589_nm": 0.202, "abbe_number": 23, "onset_of_direct_absorption_at_1_per_μm_eV": 4.17, "onset_above_band_gap_eV": 0.28, "onset_of_direct_absorption_at_10_per_μm_eV": 4.76, "direct_absorption_at_589_nm_per_μm": 0, "efficiency_of_an_ideal_solar_cell_0.5_μm_thick_by_direct_absorption_percent": 0.0}, "structure": {"cell": {"a": 7.435, "b": 5.894, "c": 6.342}, "sites": [["Bi", "4c", 0.2314, 0, 0], ["Zn", "2a", 0, 0, 0.426], ["Ti", "2b", 0.5, 0, 0.4308], ["O", "4c", 0.2588, 0, 0.3328], ["O", "4d", 0, 0.2211, 0.0871], ["O", "4e", 0.5, 0.2475, 0.5985]], "relaxed_in": "r²SCAN", "starting_structure": "a calculated one from the Materials Project"}, "ground_state": {"method": "r²SCAN", "program": "dft", "energy_above_hull_meV_per_atom": 53, "magnetic_order": "none"}, "notes_on_the_results": {"notes": ["Every transition is moved up by 0.92 eV, which makes the least direct gap 4.11 eV, as in HSE06. The band gap in HSE06 is 3.89 eV, and without phonons nothing is absorbed between the two.", "The transition across r²SCAN's least direct gap, at the zone-boundary point k = (0, 0.5, 0.5), is weak: its Kane energy 2|p|²/m is 0.64 eV, as a mean over polarisations (0.00 along a, 0.34 along b and 1.6 along c). The first transition at that point whose mean Kane energy is 1 eV or more lies 0.57 eV higher.", "Some polarisation reaches 1 per μm at 4.12 eV, and at 4.72 eV all of them do, a spread of 0.60 eV. By axis, it is first reached at 4.72 eV along a, 4.22 eV along b and 4.12 eV along c.", "Up to 11 eV, the mean ε₂, smoothed by 0.1 eV, has peaks of 8.3 at 6.4 eV and 7.8 at 8.0 eV.", "Spin–orbit coupling, which is left out, narrows the least direct gap by 0.29 eV, and may move the onsets by as much.", "The remaining notes are on the crystal's structure and ground state.", "Another structure of this formula, one from the Materials Project in space group Cm, lies 18 meV per atom below the crystal.", "Without spin–orbit coupling, a wide gap in r²SCAN of an oxide of Bi is typically within about 10% of the measured edge of absorption."]}, "run_times": {"this_property": ["HSE06 single point with band energies (10 atoms, 63 k-points, bands at 8 k-points): 14 s on 16 vCPUs (AMD EPYC).", "r²SCAN single point with independent-particle optics (10 atoms, 144 k-points, 72-point k-mesh for the optics, 81 bands, k·p interpolation between the k-points): 53 s on 4 vCPUs (AMD EPYC).", "r²SCAN single point with independent-particle optics (10 atoms, 144 k-points, 1 k-point for the optics, 22 empty bands): 28 s on 4 vCPUs (AMD EPYC).", "Together these used 9.1 vCPU-minutes."]}}